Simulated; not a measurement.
{"what": "Modifying a surface, as before an etch: added HF, on bare rutile SnO₂(110)", "coverage": "6 HF molecules in the cell, which is 4.7 per nm², or 1 for each (1×1) cell of the unreconstructed face", "series": "The coverage changes, through 1, 2, 3, 4, 6 and 9 in the cell.", "method": "Plane-wave PAW DFT in our DFT code, with a smooth cutoff centred on 570 eV, a Γ-centred 2×2 mesh, a dipole correction, and Gaussian smearing of 0.02 eV, extrapolated to zero. Slabs and gases were relaxed in r²SCAN+rVV10. RPBE, rev-vdW-DF2 and HSE06 are single points on the r²SCAN+rVV10 structures and lattice, and of those only rev-vdW-DF2 has dispersion. The cell keeps the untreated lattice, so a modified layer can be strained. Energies have no zero-point, thermal or spin–orbit terms, and none is a barrier. Each slab's energy had a search for lower electronic states, spin-polarised ones included (a lighter one in HSE06). Each gas is the lowest of a few shapes, in each functional's own lowest spin, which needn't be the measured ground state.", "starting_surface": "Sn₄₈O₉₆, over 128.8 Å². The slab was cut from the bulk crystal, with 4 trilayers, of which the lowest 2 are held. Its back is bare and relaxed. Binding on this face changes with the number of layers. On the bare slab, split water is bound about 0.1 eV (6%) more weakly than with five or six.", "search": "Basin hopping with short anneals, on the learned potentials PET-MAD-XS and PET-MAD-S (1.6), which have no spin, tried 19,399 structures, with the added atoms on the surface, in its bonds and beneath it. The lowest structures from other starting surfaces, at a lower coverage (repeated at other sites) and with other added elements were also tried here, first on a learned potential. The surface's own atoms could move, but none was added or lost. A structure didn't count if a molecule had come off (but for a hydride that hydrogen bonds hold), if two like added atoms had bonded, if one lay among the held atoms, or if it stood over 6 Å above the starting top. DFT calculated 16 of them and relaxed 5, with PET-MAD-S choosing the optimiser's steps. The lowest in this cell needn't be the real surface's form, nor one that it can reach.", "known_errors": "This surface's values haven't been checked against measurements. On elemental metals, r²SCAN+rVV10 overbound 14 measured adatoms by a mean 12% of their bonds (0.41 eV), and RPBE erred by 5%. Against nine measured enthalpies of reactions among main-group gases, the bare electronic energies were off by a mean 2% (0.16 eV) in r²SCAN+rVV10, 8% in RPBE, 5% in rev-vdW-DF2 and 2% in HSE06. Against four of tungsten's fluorides, which also lack spin–orbit coupling, r²SCAN+rVV10 overbound by a mean 7% (0.9 eV). Removal energies haven't been checked against measurements, and aren't etch rates. They can jump by several eV between coverages, with how well the hole heals. Of about 1,600 whose remaining atoms another calculation also reached, a fifth were over 10% lower with the rest in its lowest known form. RPBE's removal energies can be far below the others'. In one test each on Si, TiN and HfO₂, relaxing the slabs in RPBE at its own volume raised them by 1, 5 and 19% (up to 0.65 eV), which closed under a fifth of that difference. A second search, twice as hard and from another seed, ended over 0.05 eV a cell above or below the first in 3 of 78 plain overlayers, and in 33 of 76 rebuilt layers. Those 33 differed by a median 3% of the mean reaction energy (0.04 eV), and four by over 10%. On the same structures and one k-point, VASP differed from our DFT code by a mean 0.7% in both 173 reaction energies (0.01 eV) and 100 removal energies (0.03 eV).", "lowest_structure_in_r²SCAN+rVV10": "The added atoms lie on the surface, and break none of its back bonds. Still whole: 0 of the 6 HF.", "reaction_energies_eV (negative is downhill)": [{"reaction": "HF(g) → HF(surface, split or whole)", "mean_from_the_starting_surface": {"r²SCAN+rVV10": -2.12, "RPBE": -1.31, "rev-vdW-DF2": -1.78, "HSE06": -1.79}, "methods_on_its_sign": "they agree", "mean_from_4_to_6_in_the_cell": {"r²SCAN+rVV10": -1.94, "RPBE": -1.14, "rev-vdW-DF2": -1.63, "HSE06": -1.58}}], "taking_off_an_atom": {"about": "The energy to take one atom of the surface into the gas, alone or with ligands from within 5 Å. PET-MAD-S ranked up to 12 unlike atoms that have enough within that reach, mostly with only their own and the nearest others, and DFT relaxed what the easiest of those left behind. That had no further search, so each value is an upper bound on its reaction's energy in this cell. A lone atom was taken from a modified site. Bonds and moves are net changes, since a like atom can drop into the hole. Only these products were tried.", "from_this_surface": [{"leaves_as": "SnF₄(g)", "its_unpaired_electrons_in_r²SCAN+rVV10": 0, "energy_eV": {"r²SCAN+rVV10": 8.28, "RPBE": 4.58, "rev-vdW-DF2": 6.94, "HSE06": 6.8}, "methods_on_the_sign": "they agree", "bonds_cut": {"Sn–O": 6, "Sn–F": 4}, "its_ligands": "It had none of its 4 ligands, and took 4 from other atoms.", "atoms_tried": 1, "largest_move_of_the_rest_Å": 1.49}, {"leaves_as": "H₂O(g)", "its_unpaired_electrons_in_r²SCAN+rVV10": 0, "energy_eV": {"r²SCAN+rVV10": 3.37, "RPBE": 2.41, "rev-vdW-DF2": 3.04, "HSE06": 2.96}, "methods_on_the_sign": "they agree", "bonds_cut": {"Sn–O": 3, "O–H": 2}, "net_bonds_gained_by_the_rest": {"Sn–F": 2}, "its_ligands": "It had none of its 2 ligands, and took 2 from other atoms.", "atoms_tried": 3, "largest_move_of_the_rest_Å": 2.6}]}, "the_modified_layer": {"about": "All in r²SCAN+rVV10, as means over each group. For the surface's own atoms, two numbers are the values before and after the modification. Bonds are judged by distance. A back bond joins two of the starting surface's atoms, other than H and terminal groups, and counts as broken once it's 25% longer or another atom has gone into it. ICOHP (more negative for a stronger covalent bond, and not a bond energy) and the bond order ICOBI come from our DFT code's own, still provisional projection, and compare only between bonds of the same elements. Bader's charges are left out where their basins are in doubt. Löwdin's depend on the projection, and show only trends.", "added_atoms": [{"atoms": "6 F, bonded to 1 Sn", "height_over_those_Å": 1.89, "Bader_charge_e": -0.74, "Löwdin_charge_e": -0.54, "F–Sn": {"length_Å": 1.965, "ICOHP_eV": -5.19, "ICOBI": 0.49}}, {"atoms": "6 H, bonded to 1 O", "height_over_those_Å": 0.42, "Bader_charge_e": 0.66, "Löwdin_charge_e": 0.42, "H–O": {"length_Å": 0.992, "ICOHP_eV": -9.06, "ICOBI": 0.72}}], "lowest_and_highest_added_atom_over_the_starting_top_Å": [0.4, 0.46], "mean_distance_to_the_nearest_like_added_atom_Å": {"H": 3.2, "F": 3.2}, "the_surface's_atoms": [{"atoms": "6 O, bonded to 1 H of the added atoms", "rise_Å": -0.02, "Bader_charge_e": [-1.22, -1.26], "change_of_Löwdin_charge_e": 0.11, "back_bonds_an_atom": {"before": 2.0, "kept": 2.0}, "kept_back_bonds": {"to": "Sn", "length_Å": [1.978, 2.098], "ICOHP_eV": [-6.07, -4.26], "ICOBI": [0.688, 0.462]}}, {"atoms": "6 Sn, bonded to 1 F of the added atoms", "rise_Å": 0.14, "Bader_charge_e": [2.53, 2.64], "change_of_Löwdin_charge_e": 0.03, "back_bonds_an_atom": {"before": 5.0, "kept": 5.0}, "kept_back_bonds": {"to": "O", "length_Å": [2.035, 2.077], "ICOHP_eV": [-5.0, -4.56], "ICOBI": [0.572, 0.484]}}], "broken_back_bonds_in_the_cell": 0}, "levels_eV": {"about": "The edges are the highest filled and lowest empty levels on the mesh, from the vacuum over the top face. The whole slab's are often states of its untreated back, so the upper half's take only levels with a third or more of their weight above about the starting slab's middle, and can jump by 1 eV or more as a level crosses that share. They are a thin slab's, which may be surface states, and aren't the bulk's ionisation energy or electron affinity.", "edges": {"r²SCAN+rVV10": {"before": {"whole_slab": [-7.85, -6.41], "upper_half": [-7.85, -6.41]}, "after": {"whole_slab": [-8.07, -6.55], "upper_half": [-8.61, -5.86]}}, "HSE06": {"before": {"whole_slab": [-8.66, -6.23], "upper_half": [-8.66, -6.23]}, "after": {"whole_slab": [-8.89, -6.37], "upper_half": [-9.53, -5.65]}}}, "rise_of_the_vacuum_level_over_the_held_atoms'_potential": {"r²SCAN+rVV10": 0.22, "RPBE": 0.32, "rev-vdW-DF2": 0.28, "HSE06": 0.23}}, "other_structures": {"others_that_r²SCAN+rVV10_relaxed_to_within_0.01_to_0.2_eV_a_cell": 0, "some_with_other_sites_or_bonds (which needn't be the next lowest)": [{"r²SCAN+rVV10_energy_above_this_one_eV_a_cell": 0.55, "added_atoms": "6 H bonded to 1 O; 4 F bonded to 1 Sn; 2 F bonded to 2 Sn. Broken bonds of the surface's own: 4. New ones: 2."}]}, "structure": {"about": "Relaxed in r²SCAN+rVV10, in Cartesian Å, and without its 102 deepest atoms.", "cell": [[11.709, 0.0, 0.0], [4.018, 10.997, 0.0], [0.0, 0.0, 32.0]], "added": ["F 9.44 3.24 15.34", "F 5.60 8.74 15.34", "F 8.22 10.57 15.34", "F 2.97 6.90 15.34", "F 12.06 5.07 15.34", "F 6.82 1.41 15.34", "H 3.20 1.00 15.28", "H 11.07 6.50 15.28", "H 5.82 2.83 15.28", "H 13.69 8.33 15.28", "H 8.45 4.66 15.28", "H 4.60 10.16 15.28"], "others": ["O 4.09 10.90 14.86", "O 2.69 1.73 14.86", "O 5.31 3.57 14.86", "O 7.93 5.40 14.86", "O 10.55 7.23 14.86", "O 13.17 9.06 14.86", "O 9.19 0.80 13.65", "O 11.81 2.64 13.65", "O 2.73 4.47 13.65", "O 5.35 6.30 13.65", "O 7.97 8.14 13.65", "O 10.59 9.97 13.65", "Sn 1.28 0.96 13.51", "Sn 14.39 10.12 13.51", "Sn 3.90 2.79 13.51", "Sn 6.52 4.62 13.51", "Sn 9.14 6.45 13.51", "Sn 11.77 8.29 13.51", "Sn 3.28 6.47 13.45", "Sn 8.52 10.14 13.45", "Sn 9.74 2.81 13.45", "Sn 12.36 4.64 13.45", "Sn 5.90 8.31 13.45", "Sn 7.12 0.97 13.45", "O 10.31 4.79 13.25", "O 7.68 2.96 13.25", "O 12.93 6.63 13.25", "O 3.84 8.46 13.25", "O 6.46 10.29 13.25", "O 5.06 1.13 13.25", "O 11.60 0.15 12.24", "O 2.52 1.98 12.24", "O 5.14 3.81 12.24", "O 7.76 5.64 12.24", "O 10.38 7.48 12.24", "O 13.00 9.31 12.24", "O 9.82 2.70 11.39", "O 12.44 4.53 11.39", "O 3.35 6.37 11.39", "O 5.97 8.20 11.39", "O 8.59 10.03 11.39", "O 7.20 0.87 11.39"]}, "second_code": {"method": "r²SCAN+rVV10 single points on the same structures, in our DFT code and in VASP (600 eV), in eV. Both use one k-point, so they compare the codes and aren't converged values.", "HF(g) → HF(surface, split or whole)": {"our DFT code": -2.12, "VASP": -2.12}, "taking off SnF₄(g)": {"our DFT code": 8.29, "VASP": 8.28}}, "run_times": ["r²SCAN+rVV10 relaxation of the starting surface in our DFT code, with other functionals' single points (144 atoms): 1,096 s on 16 vCPUs (AMD EPYC).", "r²SCAN+rVV10 relaxations of a gas in our DFT code, with other functionals' single points, 3 runs (2 to 5 atoms): 247 to 1,851 s each on 8 vCPUs (AMD EPYC, Intel Xeon).", "relaxations with the treatment undone, on the learned potential PET-MAD-S (1.6): 63 s on 16 vCPUs (Intel Xeon).", "HSE06 single points in our DFT code, from r²SCAN+rVV10's states, 2 runs (144 to 153 atoms): 2,772 to 4,415 s each on 32 vCPUs (AMD EPYC 9755, Intel Xeon).", "basin hopping on the learned potentials PET-MAD-XS and PET-MAD-S (1.6), 2 runs (156 atoms): 6,008 to 7,189 s each on 16 vCPUs (AMD EPYC).", "r²SCAN+rVV10 relaxations of a coverage's candidates in our DFT code, with other functionals' single points (156 atoms): 5,050 s on 16 vCPUs (Intel Xeon).", "relaxations with a learned potential, and not DFT, 3 runs (156 atoms): 1 to 2 s each on one shared H100.", "r²SCAN+rVV10 relaxations of the surfaces that products leave behind, in our DFT code, with other functionals' single points (151 atoms): 2,787 s on 16 vCPUs (Intel Xeon).", "single point with r²SCAN+rVV10 in our DFT code, 3 runs (144 to 156 atoms): 92 to 163 s each on 16 vCPUs (Intel Xeon)."]}